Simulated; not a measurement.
{"formula": "RbNaSiS3", "space_group": "P-1", "property": "Bader charges", "method": {"name": "r²SCAN+rVV10, with Bader's analysis of the density", "program": "our DFT code", "known_error": "In our tests on over 100 crystals, our DFT code's and VASP's mean charges of an element differed by 0.01 e in the median, and by about 0.3 e at most, in perchlorates, where our DFT code's match a calculation with all the electrons."}, "notes": ["A Bader charge is not an oxidation state: in a salt it's usually smaller, and in an alloy it also counts how the atoms share the space.", "Our own script averages the atoms' charges, and gives any maximum of the density on a bond between two like atoms of a non-metal or metalloid to those atoms.", "The remaining notes are on the crystal's structure and ground state.", "The gap in r²SCAN+rVV10 is typically 20 to 30% too narrow, by our tests."], "values": {"mean_charges_e": {"Rb": 0.83, "Na": 0.87, "Si": 2.69, "S": -1.46}, "mean_basin_volumes_Å3": {"Rb": 27.8, "Na": 10.1, "Si": 5.9, "S": 36.5}}, "structure": {"cell": {"a": 6.681, "b": 7.021, "c": 7.487, "alpha": 79.95, "beta": 74.74, "gamma": 65.15}, "sites": [["Rb", "2i", 0.196, 0.4355, 0.1903], ["Na", "2i", 0.4326, 0.7908, 0.3885], ["Si", "2i", 0.1385, 0.9342, 0.8097], ["S", "2i", 0.1775, 0.1501, 0.592], ["S", "2i", 0.2207, 0.9824, 0.0615], ["S", "2i", 0.3013, 0.6206, 0.7483]], "relaxed_in": "r²SCAN+rVV10", "starting_structure": "a calculated one from the Open Quantum Materials Database"}, "ground_state": {"method": "r²SCAN+rVV10", "program": "our DFT code", "energy_above_hull_meV_per_atom": 10, "magnetic_order": "none"}, "run_times": {"this_property": ["Our DFT code, r²SCAN+rVV10 single point with Bader charges (12 atoms, 140 k-points): 18 s on 16 vCPUs (Intel Xeon)."]}}